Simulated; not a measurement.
{"formula": "Ga2AlN3", "space_group": "Imm2", "property": "Raman spectrum", "method": {"name": "harmonic modes at Γ, from force constants, Born charges and Raman tensors by perturbation theory in r²SCAN, with Placzek's formula for a powder's areas at 532 nm and 300 K, off resonance", "program": "The DFT code, with our own scripts for the modes, their symmetries and their areas", "known_error": "In our tests on 40 insulators, half of 110 measured Raman lines were met within 1.4%, and nine in ten within 7%; the line of largest area was the one that is measured strongest in 8 of 10 crystals (whose spectra we took from memory), and no efficiency was set against a measured one."}, "notes": ["Strongest means of largest area. Widths aren't calculated, and a narrow line may stand taller.", "Only a few kinds of bond are examined in naming a mode's motion, so it may also stretch others.", "The remaining notes are on the crystal's structure and ground state.", "The gap in r²SCAN is typically 20 to 30% too narrow, by our tests."], "caution": "Some of these results are doubtful; see the notes after them.", "values": {"lines_allowed_by_symmetry": 15, "strongest_line_cm-1": 673, "strongest_line_percent_of_area": 26, "strongest_line_efficiency_1e-9_per_cm_per_sr": 30, "total_efficiency_1e-9_per_cm_per_sr": 120, "lines": [{"frequency_cm-1": 180, "symmetry": "A2", "area_percent_of_strongest": "<1", "kinetic_energy_and_motion": "Ga 92%"}, {"frequency_cm-1": 254, "symmetry": "B1", "area_percent_of_strongest": 20, "kinetic_energy_and_motion": "Al 57%, N 22%, Ga 21%"}, {"frequency_cm-1": 266, "symmetry": "A1", "area_percent_of_strongest": 7, "kinetic_energy_and_motion": "Ga 94%"}, {"frequency_cm-1": 274, "symmetry": "B2", "area_percent_of_strongest": 2, "kinetic_energy_and_motion": "Ga 93%"}, {"frequency_cm-1": 390, "symmetry": "B2", "area_percent_of_strongest": 6, "kinetic_energy_and_motion": "Al 50%, Ga 33%, N 17%"}, {"frequency_cm-1": 400, "symmetry": "A1", "area_percent_of_strongest": 6, "kinetic_energy_and_motion": "Al 51%, Ga 31%, N 17%"}, {"frequency_cm-1": 564, "symmetry": "B1", "area_percent_of_strongest": 80, "kinetic_energy_and_motion": "N 86%; stretches Ga–N"}, {"frequency_cm-1": 591, "symmetry": "A2", "area_percent_of_strongest": 12, "kinetic_energy_and_motion": "N 92%; stretches Ga–N"}, {"frequency_cm-1": 593, "symmetry": "A1", "area_percent_of_strongest": 55, "kinetic_energy_and_motion": "N 74%, Al 20%; stretches Ga–N"}, {"frequency_cm-1": 597, "symmetry": "B2", "area_percent_of_strongest": 72, "kinetic_energy_and_motion": "N 74%, Al 21%; stretches Ga–N"}, {"frequency_cm-1": 641, "symmetry": "B2", "area_percent_of_strongest": 10, "kinetic_energy_and_motion": "N 97%; stretches Ga–N"}, {"frequency_cm-1": 666, "symmetry": "B1", "area_percent_of_strongest": 7, "kinetic_energy_and_motion": "N 72%, Al 28%; stretches Al–N"}, {"frequency_cm-1": 673, "symmetry": "A1", "area_percent_of_strongest": 100, "kinetic_energy_and_motion": "N 99%"}, {"frequency_cm-1": 711, "symmetry": "A1", "area_percent_of_strongest": 7, "kinetic_energy_and_motion": "N 87%; stretches Al–N and Ga–N"}, {"frequency_cm-1": 714, "symmetry": "B2", "area_percent_of_strongest": 6, "kinetic_energy_and_motion": "N 88%; stretches Al–N"}], "optical_modes_by_where_symmetry_allows_them": {"Raman": "2A2", "Raman and infrared": "5A1 + 3B1 + 5B2"}, "mean_electronic_permittivity": 5.0}, "structure": {"cell": {"a": 3.151, "b": 9.453, "c": 4.451}, "sites": [["Ga", "4d", 0, 0.3341, 0], ["Al", "2a", 0, 0, 0.0011], ["N", "2b", 0, 0.5, 0.7377], ["N", "4d", 0, 0.1627, 0.7565]], "relaxed_in": "r²SCAN", "starting_structure": "a calculated one from the Alexandria database"}, "ground_state": {"method": "r²SCAN", "program": "dft", "energy_above_hull_meV_per_atom": 13, "magnetic_order": "none"}, "notes_on_the_results": {"notes": ["The line at 564 cm⁻¹ is 80% as strong as the strongest, so the calculation's error could make them change places.", "In the vibration at 673 cm⁻¹, with the largest move of an atom taken as 0.1 Å, the first-order changes of length include +0.05 to +0.06 Å for Al–N (1.88 to 1.90 Å long) and −0.06 to +0.01 Å for Ga–N (1.95 Å long).", "For the three strongest lines, the sites with at least 15% of the kinetic energy are: N1 (57%) and N2 (42%) in the A1 line at 673 cm⁻¹; N2 (86%) in the B1 line at 564 cm⁻¹; N2 (48%), N1 (26%) and Al (21%) in the B2 line at 597 cm⁻¹. An element's sites are numbered in the structure's order.", "With a least direct gap of only 2.96 eV in r²SCAN, the Raman strengths are rough, and in our test a gap of 1.2 eV gave ZnO the wrong strongest line. They grow fast as a gap narrows, so any error in the gap shows in them, and a laser of 2.33 eV that is near the real gap, or above it, gives other strengths, by resonance.", "Polar modes are given at their transverse frequencies, with only the Raman area that is scattered within about 15 cm⁻¹ of those. Their longitudinal and oblique waves scatter at other frequencies, up to 815 cm⁻¹, and are left out of the lines, the total and the shares.", "A separate calculation of its harmonic spectrum, by frozen waves, found no imaginary mode at its own wavevectors."]}, "run_times": {"this_property": ["r²SCAN DFPT Γ-point phonons, permittivity and Born charges with their ground state (6 atoms, 240 k-points, further k-points of its own for the field's response): 40 s on 4 vCPUs (Intel Xeon 6975P-C).", "r²SCAN DFPT Raman tensors and χ⁽²⁾ with their ground state (6 atoms, 7×7×7 k-mesh, 11×11×11 k-mesh for the density and further k-points of its own for the field's response): 6 s on one H100 GPU.", "Together these used 2.7 vCPU-minutes and 6 s of an H100."]}}